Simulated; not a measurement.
{"formula": "BN0.625P0.375", "space_group": "P6_3/mmc", "property": "random alloy", "of": {"alloy": "BN1-xPx", "x": 0.375}, "method": {"name": "r²SCAN+rVV10 on a special quasirandom cell of 112 atoms, at 0 K and without the entropy of mixing; the gap is HSE06's without spin–orbit coupling, self-consistent on one k-point, plus what a dense mesh adds in the end members, and with degenerate band edges averaged", "program": "The DFT code, and icet 4.0 for the arrangement", "known_error": "In our tests on 150 semiconductors to which it gave 1 to 4 eV, HSE06 missed the measured gap by 0.3 eV on average, and was up to about 1 eV too narrow in ionic ones."}, "notes": ["The distances are means over each shared site's 3 nearest atoms in the structure that is given, and leave out any bond that the cell has formed since.", "Our list of phases has no other structure of this formula, so none was compared."], "caution": "Some of these results are doubtful; see the notes after them.", "structure": {"cell": {"a": 2.628, "c": 9.576}, "sites": [["B", "2c", "1/3", "2/3", 0.25], [{"N": 0.625, "P": 0.375}, "2d", "1/3", "2/3", 0.75]], "relaxed_in": "r²SCAN+rVV10", "starting_structure": "one between the relaxed BN and BP, both begun in the structure of BN, which is a measured one from the Crystallography Open Database"}, "values": {"band_gap_eV": 2.91, "band_gap_with_spin_orbit_eV": 2.91, "gap_type": null, "bowing_at_this_x_eV": null, "end_members_gaps_in_this_structure_eV": {"BN": 5.52, "BP": 1.17}, "mixing_energy_meV_per_atom": 242.4, "interaction_parameter_eV_per_shared_site": 2.069, "formation_energy_eV_per_atom": -0.657, "density_g_per_cm3": 1.92, "volume_Å3_per_atom": 13.49, "volume_above_vegards_law_percent": 22.6, "mean_lengths_of_the_given_structures_bonds_Å": {"B–N": 1.46, "B–P": 1.88}}, "ground_state": {"method": "r²SCAN+rVV10", "program": "dft", "energy_above_hull_meV_per_atom": 409}, "notes_on_the_results": {"notes": ["The cell didn't keep the structure that is given, since its atoms moved up to 1.5 Å from their sites, the atoms of one kind of site moved 0.48 Å together and it was strained by 20%, so its values are those of a distorted form.", "The valence top has only 3% of its weight at H and the conduction bottom has only 10% of its weight at M, unlike an end member's, so the gap counts as neither direct nor indirect. It may be narrower in a larger cell.", "The bowing has no value, since a band edge is unlike the end members'. Taken as they stand, the gaps would give 4.46 eV.", "That figure is of the gap from H to M, which is 5.58 eV in BN and 1.26 in BP.", "Among measured and predicted phases the hull is of BN (P6_3/mmc) and BP (F-43m), and lies 167 meV per atom below the end members in this structure, from which the mixing energy is taken.", "The structure is the supercell's average, in BN's symmetry, and the atoms lie up to 1.55 Å from its sites. A learned potential took the relaxation's first steps, and DFT finished it.", "The formation energy is relative to α-rhombohedral B, black P (measured enthalpies usually start from red P or else from white P, which lies higher) and N₂ molecules."]}, "run_times": {"this_property": ["r²SCAN+rVV10 single point, 4 runs (4 atoms): from 3 s (224 k-points) to 5 s (147 k-points, spin-polarised) on 4 vCPUs, summing to 16 s.", "r²SCAN+rVV10 relaxation, 5 runs (4 atoms): from 6 s (324 k-points, 2 steps) to 31 s (324 k-points, 10 steps) on 4 vCPUs, summing to 58 s.", "r²SCAN+rVV10 relaxation (112 atoms, 2×2×2 k-mesh, 10 steps): 91 s on 16 vCPUs (AMD EPYC).", "r²SCAN+rVV10 single point with band energies, 11 runs (4 atoms): from 4 s (324 k-points, bands at 38 k-points) to 7 s (400 k-points, bands at 71 k-points) on 4 vCPUs, summing to 54 s.", "r²SCAN+rVV10 single point with band energies (112 atoms, 1 k-point, bands at 54 k-points): 6.9 min on 16 vCPUs (Intel Xeon).", "The learned potential PET-MAD, first guess at the structure, which DFT may not use (4 atoms): 22 s on 4 vCPUs (AMD EPYC).", "The learned potential PET-MAD, relaxations of the shaken end members, with the choice of their supercell (112 atoms): 2.1 min on 4 vCPUs (AMD EPYC).", "HSE06 single point with band energies, 4 runs (4 atoms, bands at 8 k-points): from 4 s (192 k-points) to 9 s (324 k-points) on 16 vCPUs (Intel Xeon), summing to 24 s.", "icet and the learned potential PET-MAD, search for a special quasirandom structure, and its relaxation to start DFT from (112 atoms): 4.2 min on 4 vCPUs (Intel Xeon).", "r²SCAN+rVV10+SOC single point with band energies, 2 runs (4 atoms, 28 k-points, bands at 8 k-points): 5 to 6 s each on 4 vCPUs (Intel Xeon).", "HSE06 single point with unfolded bands, 2 runs (112 atoms, 1 k-point): 7.5 min (bands at 1 k-point) and 15 min (bands at 7 k-points) on 16 vCPUs.", "Together these used 9.0 vCPU-hours.", "Its runs, timed or not, include those on its pure end members."]}}